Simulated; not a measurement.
{"formula": "LiGaRh4O8", "space_group": "F-43m", "property": "elastic stiffness", "method": {"name": "r²SCAN, from the stresses under strains of about 1% with the atoms relaxed, at 0 K", "program": "dft", "known_error": "In our tests of r²SCAN on semiconductors and insulators without moments, the bulk modulus was typically 6% from the measured one (167 crystals), and the shear modulus 4%, mostly too high (57)."}, "notes": ["The constants are the independent ones, in Voigt's notation.", "The first three moduli are a polycrystal's, as Hill's means of Reuss's and Voigt's bounds, and they give the sound speeds and the Debye temperature. The hydrostatic bulk modulus is a single crystal's, in the limit of zero pressure. The minimum conductivity is Cahill's estimate of what vibrations alone would carry in the same solid fully disordered, at high temperature, and isn't the crystal's.", "An elastically stable crystal can still have unstable vibrations.", "The remaining notes are on the crystal's structure and ground state.", "In our tests on compounds of Rh, Ir, Pd, Pt or Au with oxygen or a halogen, the gap in r²SCAN was typically 30 to 50% narrower than HSE06's, which may itself be too wide."], "values": {"bulk_modulus_GPa": 174, "shear_modulus_GPa": 63.0, "young_modulus_GPa": 169, "poisson_ratio": 0.34, "elastically_stable": true, "elastic_constants_GPa": {"C11": 256, "C12": 134, "C44": 64.1}, "density_g_per_cm3": 6.73, "hydrostatic_bulk_modulus_GPa": 174, "bulk_modulus_bounds_GPa": [174, 174], "shear_modulus_bounds_GPa": [63.0, 63.0], "universal_anisotropy_index": 0.0, "bulk_over_shear_modulus": 2.77, "young_moduli_along_x_y_z_GPa": [165, 165, 165], "linear_compressibilities_along_x_y_z_per_TPa": [1.91, 1.91, 1.91], "longitudinal_sound_speed_km_per_s": 6.19, "transverse_sound_speed_km_per_s": 3.06, "mean_sound_speed_km_per_s": 3.43, "debye_temperature_K": 462, "minimum_lattice_thermal_conductivity_W_per_m_K": 1.4}, "structure": {"cell": {"a": 8.472}, "sites": [["Li", "4a", 0, 0, 0], ["Ga", "4c", 0.25, 0.25, 0.25], ["Rh", "16e", 0.6269, 0.6269, 0.6269], ["O", "16e", 0.3792, 0.3792, 0.3792], ["O", "16e", 0.8637, 0.8637, 0.8637]], "relaxed_in": "r²SCAN", "starting_structure": "a calculated one from the Materials Cloud three-dimensional crystals database, as copied in the data set Massive Atomic Diversity"}, "ground_state": {"method": "r²SCAN", "program": "dft", "energy_above_hull_meV_per_atom": 11, "magnetic_order": "none"}, "run_times": {"this_property": ["r²SCAN relaxation in a fixed cell for the elastic constants, 2 runs (14 atoms, 5×5×5 k-mesh, 5 steps): 12 to 15 s each on 16 vCPUs (AMD EPYC).", "r²SCAN relaxation in a fixed cell for the elastic constants (14 atoms, 5×5×5 k-mesh, 2 steps): 13 s on 4 vCPUs (AMD EPYC).", "Together these used 8.1 vCPU-minutes."]}}